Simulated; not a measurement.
{"title": "Selective deposition: binding and first reactions of Hf(NMe₂)₄ [tetrakis(dimethylamido)hafnium] on bare Ir(111)", "notation": "A star marks what is bound to the surface. NMe₂ is dimethylamido.", "series": [{"series": "Selective deposition: Hf(NMe₂)₄ [tetrakis(dimethylamido)hafnium] on each surface", "what_changes": "the surface"}, {"series": "Selective deposition: each precursor on bare Ir(111)", "what_changes": "the precursor"}], "method": {"slab": "The slab was cut from the bulk crystal, with 4 atomic layers. The lowest 2 are held at the bulk's places. For this record DFT relaxed all but the 32 held atoms of the slab's 64 (Ir₆₄), in a periodic cell of 10.84 by 10.84 Å at 120° (1.02 nm²) that is 30 Å high.", "dft": "Plane-wave PAW DFT, with a cutoff of 570 eV (around which the plane waves fade out), a 3×3 mesh of k-points shifted from Γ by 0.5 and 0.5 of a step, Gaussian smearing of 0.2 eV and a dipole correction. Each gas is one molecule in a box, at the same cutoff. Structures were converged on r²SCAN+rVV10's own forces, to 0.03 eV/Å unless a doubt says otherwise, by our optimiser, in which a learned potential only chooses the next point. Each energy is then a single point with a search for lower electronic states, magnetic ones included. The values in optB88-vdW, rev-vdW-DF2 and RPBE are such single points on r²SCAN+rVV10's structures, and not those methods' own minima or saddles. RPBE has no dispersion term, so can put a state that dispersion binds, as it does a large adsorbed molecule, far too high.", "search_for_poses": "Poses of the whole molecule were proposed by the learned potential PET-MAD-S 1.6.0 and another learned potential, from 240 starts and by brief heating. DFT relaxed 5 of the lowest. The bound state is the lowest that stayed whole, of those and of the reactions' own starts, and a lower one may exist.", "search_for_reactions": "The sorts of reaction were chosen by rule, from the molecule's groups and the face's sites. Each was searched with the potential PET-MAD (PET-MAD-S 1.6, learned from r²SCAN without spin), with D3(BJ) added, from many docked starts at a few sites of each kind and from the lowest poses, by climbing from half-made bonds and by driving them. DFT followed the likeliest paths of the likeliest sorts, going by their tops and by how firmly their products are held. A product is its own path's, and a lower one may lie at another site. A saddle has a negative curvature in DFT, and was followed down on both sides. No barrier was searched for between the gas, the bound state and a path's own start. A lower path, or another reaction altogether, may exist.", "warnings": "The optimiser's points go through the program's interface for dynamics, which can warn of a trajectory's energy whenever the search jumps to an unrelated structure. A real change of electronic state at a given structure shows against its single point, and is then listed as a doubt.", "states": "All of these are r²SCAN+rVV10's, unless a key names another method. An atom's number is its place in the cell, and a bonded neighbour is any atom within about 1.3 times the sum of the covalent radii, which at a saddle can be a mere contact. Energies count from the surface before the step, with any arriving gas far away. An imaginary wavenumber is from DFT's curvature along a direction that the optimiser's model gave, so its size is a lower limit. Where a molecule has no bound empty level, its LUMO is a state of its box. A d band's centre is taken from 10 eV below the Fermi level to 5 eV above. The dipole is the whole cell's, and is positive where its positive end is on top. Lists of vibrations hold the other atoms still, and so can give a smaller imaginary one. Positions are those of the molecule and the atoms that hold it, with the vacuum along +z."}, "known_errors": ["This method's transition states missed our check against measurements: r²SCAN+rVV10 put 18 of 19, mostly of small molecules on silicon and metals, lower against the gas than experiments do, and was off by 0.38 eV on average (76% of their mean size, or 3.7 decades in a rate at 250 °C), and rev-vdW-DF2 by 0.30 eV (59%). A second check judged r²SCAN+rVV10's mean errors by pass marks that we fixed beforehand. Its measurements are mostly of small molecules, and its desorptions mostly of weakly bound ones, near 200 K. The 55 free-energy barriers to desorption from metals were 22% off, mostly too high, which passes, but is no better than guessing one value for all (rev-vdW-DF2 was 30% off, mostly too low, and misses). Without Au and Ag r²SCAN+rVV10's error is 32%, which would miss. The 31 on bare oxides and graphite were 18% off, which passes (rev-vdW-DF2 was 29% off, and misses). The 20 prefactors of desorption were 1.5 decades off, mostly too high, which only just passes, but is no better than guessing one value for all. The 16 free-energy barriers to a first reaction on metals were 26% off, mostly too low, which misses (rev-vdW-DF2 was 26% off, mostly too low, and misses). The 14 free-energy barriers to a layer's decomposition on metals were 51% off, mostly too high, which misses, and is no better than guessing one value for all (rev-vdW-DF2 was 50% off, and misses). The worst was four times too high, in a perfect layer that left its fragments no free site, and 3 more layers gave no value. The 10 chances that a precursor reacts at a collision were 4.2 decades off, too high in 8, which misses, and is no better than guessing one value for all (rev-vdW-DF2 was 4.0 decades off, too high in 8, and misses). About half of those references are our estimates from the dose that saturates a face, whereas the calculation is for its best site. The 12 chances that H₂ or CH₄ reacts at a collision with a metal were 1.6 decades off, too high in 12, which passes (rev-vdW-DF2 was 1.0 decades off, too high in 10, and passes). The 43 full layers' densities were 27% off, which misses. On metals the outcome was right for 42 of 43 molecules that react on heating, and 18 of 27 that leave whole, which misses. Another 5 of its slowest cases hadn't ended. No rate was checked for a precursor of Mo, Ru or Hf, on a native oxide, or for any precursor on a layer.", "In r²SCAN+rVV10, 39 bound states moved by 0.02 eV on average (1% of the binding), and by 0.2 eV at most. The tops of 34 fastest reactions moved by 0.11 eV (11% of the barrier): four were lower by 0.1 to 0.5 eV, and three were higher, the worst by 0.8 and 1.2 eV. Once a slower reaction's top fell by 0.5 eV, which made it the fastest. Both searches share their potentials and their rules for sites, so they can miss the same path.", "Outside the rates, energies are electronic ones, extrapolated to no smearing, with no zero-point, thermal or entropy terms and no spin–orbit coupling. They hold for this slab and coverage, and the slab's size wasn't varied for this case.", "The face is one ideal slab, without steps, defects or impurities other than any that its description names, and it carries one such molecule in each cell.", "These are calculated steps on ideal slabs, and no forecast of whether or where a film grows, even where the methods agree. A rule that we built on such steps called 22 of 50 published cases of selective deposition rightly (44%), where always saying “no selectivity” gets 25."], "binding": {"value": {"quantity": "adsorption energy, which is negative where it binds. With its sign turned it's the barrier to desorption, if none lies in the way of adsorption", "eV": {"r²SCAN+rVV10": -4.11, "optB88-vdW": -3.51, "rev-vdW-DF2": -3.38, "RPBE": -0.07}, "agreement": "The slab's 3 methods with dispersion agree on the sign, and span 0.73 eV, or 18% of r²SCAN+rVV10's value. RPBE, without dispersion, has the same sign as r²SCAN+rVV10."}, "relaxed_poses_above_the_lowest_in_r²SCAN+rVV10_eV": "0.00, 0.15, 0.23, 0.23, 0.48. These are the relaxations' own energies, before any search for a lower magnetic state.", "held_by": "4 bonds between its Hf and the face's Ir and 2 bonds between its N and the face's Ir", "shortest_distances_Å": {"its Hf to the face's Ir": 2.85, "its N to the face's Ir": 2.12}, "its_most_stretched_bond": "Hf–N, by 15%", "states": {"the surface alone": {"bonded_neighbours_Å": {"Ir55": "9 Ir at 2.68 to 2.71", "Ir59": "9 Ir at 2.68 to 2.71"}, "bader_charges_e": {"Ir55": -0.07, "Ir59": -0.07}, "work_function_eV": 5.63, "d_band_centres_from_the_fermi_level_eV": {"Ir55": -2.39, "Ir59": -2.39}, "dipole_e_Å": 0.01}, "the free molecule": {"bonded_neighbours_Å": {"Hf65": "N76 2.03, N94 2.03, N85 2.03, N67 2.03"}, "bader_charges_e": {"Hf65": 2.4}, "homo_lumo_gap_eV": {"r²SCAN+rVV10": 4.44}}, "the bound molecule": {"bonded_neighbours_Å": {"Ir55": "9 Ir at 2.68 to 2.77, Hf65 2.86", "Ir59": "9 Ir at 2.68 to 2.77, Hf65 2.85", "Hf65": "N85 2.05, N76 2.05, N94 2.34, N67 2.34, Ir59 2.85, Ir55 2.86, Ir60 3.31, Ir54 3.32"}, "bader_charges_e": {"Ir55": -0.33, "Ir59": -0.33, "Hf65": 2.36, "sum over the atoms from the gas": 0.42}, "work_function_eV": 3.97, "dipole_e_Å": 0.94}}, "vibrations": {"method": "r²SCAN+rVV10, harmonic, with imaginary wavenumbers written as negative", "moving_atoms": "C8H24HfN4", "zero_point_energy_less_the_reactants_eV": 0.11, "wavenumbers_per_cm": [3073, 3067, 3058, 3053, 3050, 3049, 3043, 3041, 2998, 2997, 2988, 2987, 2973, 2971, 2960, 2960, 2932, 2929, 2918, 2916, 2897, 2895, 2874, 2873, 1506, 1506, 1488, 1477, 1476, 1472, 1468, 1467, 1464, 1459, 1448, 1447, 1446, 1444, 1442, 1441, 1430, 1429, 1423, 1421, 1419, 1416, 1403, 1401, 1261, 1261, 1210, 1209, 1145, 1144, 1140, 1138, 1136, 1135, 1133, 1131, 1094, 1091, 1084, 1083, 1069, 1069, 1018, 1017, 963, 951, 917, 913, 528, 526, 509, 507, 484, 463, 391, 387, 382, 361, 357, 354, 309, 307, 294, 292, 289, 285, 269, 266, 251, 242, 230, 226, 210, 196, 183, 155, 149, 123, 112, 111, 105, 89, 81, 61, 60, 43, 38]}, "positions_Å": "Ir54 1.36 8.59 12.75; Ir55 -0.03 10.95 12.58; Ir59 2.74 10.96 12.59; Ir60 1.35 13.30 12.75; Hf65 1.36 10.96 15.08; C66 2.54 7.95 15.44; N67 1.37 8.62 14.87; C68 0.19 7.95 15.43; H69 2.52 8.06 16.54; H70 2.54 6.88 15.19; H71 3.47 8.39 15.07; H72 0.14 6.90 15.09; H73 -0.73 8.45 15.11; H74 0.24 7.95 16.52; C75 -0.13 10.31 17.65; N76 -0.27 10.89 16.32; C77 -1.66 11.24 16.10; H78 -0.85 9.49 17.79; H79 0.87 9.90 17.81; H80 -0.32 11.05 18.44; H81 -1.81 11.65 15.09; H82 -2.02 11.98 16.83; H83 -2.30 10.35 16.18; C84 4.37 10.68 16.11; N85 2.98 11.02 16.34; C86 2.83 11.61 17.66; H87 4.73 9.95 16.85; H88 5.01 11.57 16.19; H89 4.52 10.27 15.11; H90 3.02 10.87 18.45; H91 3.55 12.43 17.80; H92 1.83 12.01 17.81; C93 0.18 13.96 15.45; N94 1.35 13.29 14.87; C95 2.53 13.96 15.42; H96 -0.75 13.53 15.07; H97 0.20 13.86 16.54; H98 0.18 15.04 15.19; H99 3.45 13.47 15.11; H100 2.57 15.02 15.09; H101 2.48 13.96 16.52"}, "reactions": [{"sort": "scission of one of its C–H bonds", "equation": "Hf(NMe₂)₄ → C₈H₂₃HfN₄* + H*, by C–H scission", "reacting_bonds": {"where_the_path's_search_began": "at a C bonded to three H and one N, over one Ir atom", "bonds_to_break": ["C77–H82"], "pairs_that_the_search_drew_together": ["H82–Ir55", "C77–Ir55"]}, "outcome": "One saddle was found on the path. The product has a lower form, which a learned potential found and DFT relaxed, and the way to it wasn't calculated. The reaction energy is that form's.", "doubts": ["Some of these results are doubtful; see the notes after them."], "values": [{"quantity": "barrier, from the bound molecule to the highest saddle", "eV": {"r²SCAN+rVV10": 0.63, "optB88-vdW": 1.01, "rev-vdW-DF2": 0.8, "RPBE": 1.2}, "agreement": "The slab's 3 methods with dispersion span 0.38 eV, or 60% of r²SCAN+rVV10's value."}, {"quantity": "energy of the highest saddle, from the reactants apart", "eV": {"r²SCAN+rVV10": -3.48, "optB88-vdW": -2.49, "rev-vdW-DF2": -2.58, "RPBE": 1.13}, "agreement": "The slab's 3 methods with dispersion agree on the sign, and span 0.99 eV, or 28% of r²SCAN+rVV10's value. RPBE, without dispersion, has the opposite sign to r²SCAN+rVV10."}, {"quantity": "reaction energy with all the products on the surface, from the reactants apart", "eV": {"r²SCAN+rVV10": -4.52, "optB88-vdW": -3.55, "rev-vdW-DF2": -3.58, "RPBE": 0.15}, "agreement": "The slab's 3 methods with dispersion agree on the sign, and span 0.97 eV, or 21% of r²SCAN+rVV10's value. RPBE, without dispersion, has the opposite sign to r²SCAN+rVV10."}], "states": [{"state": "the path's start", "is": "a minimum", "energy_eV": -3.95, "lengths_Å": {"C77–H82": 1.11, "H82–Ir55": 2.43, "C77–Ir55": 3.08}, "bonded_neighbours_Å": {"Ir55": "9 Ir at 2.65 to 2.73", "C77": "H81 1.09, H83 1.10, H82 1.11, N76 1.47", "H82": "C77 1.11"}, "bader_charges_e": {"Ir55": -0.08, "C77": 0.33, "H82": 0.02, "sum over the atoms from the gas": 0.4}, "work_function_eV": 3.47, "dipole_e_Å": 1.22, "other_bonds_since_the_reactants": "Ir49–Hf65, Ir49–N67, Ir53–Hf65, Ir53–N94, Ir54–Hf65 and Ir54–N76 formed"}, {"state": "the saddle", "is": "a saddle", "energy_eV": -3.48, "lengths_Å": {"C77–H82": 1.45, "H82–Ir55": 1.63, "C77–Ir55": 2.29}, "imaginary_wavenumber_per_cm": 760, "bonded_neighbours_Å": {"Ir55": "H82 1.63, C77 2.29, 9 Ir at 2.68 to 2.79", "C77": "H81 1.09, H83 1.10, N76 1.44, Ir55 2.29", "H82": "Ir55 1.63"}, "bader_charges_e": {"Ir55": 0.01, "C77": 0.26, "H82": 0.04, "sum over the atoms from the gas": 0.41}, "work_function_eV": 3.4, "dipole_e_Å": 1.26, "other_bonds_since_the_reactants": "Ir49–Hf65, Ir49–N67, Ir53–Hf65, Ir53–N94, Ir54–Hf65 and Ir54–N76 formed"}, {"state": "the path's end", "is": "a minimum", "energy_eV": -4.29, "lengths_Å": {"C77–H82": 2.57, "H82–Ir55": 1.85, "C77–Ir55": 2.1}, "bonded_neighbours_Å": {"Ir55": "H82 1.85, C77 2.10, 9 Ir at 2.64 to 2.83", "C77": "H81 1.09, H83 1.09, N76 1.46, Ir55 2.10", "H82": "Ir60 1.83, Ir55 1.85, Ir56 1.89"}, "bader_charges_e": {"Ir55": 0.11, "C77": 0.23, "H82": -0.15, "sum over the atoms from the gas": 0.13}, "work_function_eV": 3.52, "dipole_e_Å": 1.19, "other_bonds_since_the_reactants": "Ir49–Hf65, Ir49–N67, Ir53–Hf65, Ir53–N94, Ir54–Hf65, Ir54–N76, Ir56–H82 and Ir60–H82 formed"}, {"state": "the settled product", "bonded_neighbours_Å": {"Ir55": "C77 2.10, 9 Ir at 2.66 to 2.79", "C77": "H81 1.09, H83 1.09, N76 1.47, Ir55 2.10", "H82": "Ir60 1.59"}, "bader_charges_e": {"Ir55": 0.07, "C77": 0.21, "H82": -0.13}, "work_function_eV": 3.56, "dipole_e_Å": 1.17}], "vibrations_at_its_top": {"method": "r²SCAN+rVV10, harmonic, with imaginary wavenumbers written as negative", "moving_atoms": "C8H24HfIrN4", "zero_point_energy_less_the_reactants_eV": -0.03, "wavenumbers_per_cm": [3126, 3105, 3101, 3085, 3083, 3077, 3075, 3052, 3020, 2998, 2997, 2993, 2992, 2959, 2944, 2932, 2916, 2913, 2907, 2906, 2897, 2857, 2852, 2085, 1507, 1490, 1482, 1478, 1471, 1467, 1459, 1457, 1454, 1452, 1448, 1444, 1437, 1434, 1433, 1429, 1425, 1423, 1420, 1415, 1402, 1397, 1262, 1252, 1229, 1225, 1179, 1160, 1157, 1147, 1145, 1139, 1135, 1126, 1103, 1095, 1078, 1074, 1071, 1037, 1025, 1021, 967, 931, 921, 917, 837, 625, 539, 536, 532, 519, 484, 455, 423, 420, 368, 347, 326, 314, 300, 298, 291, 278, 268, 261, 257, 254, 248, 246, 221, 213, 199, 191, 176, 163, 158, 148, 139, 131, 124, 116, 111, 106, 89, 79, 65, 58, 49, -764]}, "positions_Å": {"the saddle": "Ir49 5.34 -3.17 12.77; Ir53 8.20 -3.16 12.78; Ir54 6.81 -0.70 12.74; Ir55 5.40 1.58 12.70; Hf65 6.72 -2.21 15.07; C66 3.82 -2.64 15.47; N67 4.96 -3.37 14.92; C68 4.90 -4.74 15.46; H69 2.87 -3.05 15.08; H70 3.82 -2.72 16.56; H71 3.84 -1.59 15.18; H72 4.87 -4.70 16.56; H73 5.74 -5.34 15.12; H74 3.98 -5.24 15.10; C75 7.84 0.58 15.44; N76 6.66 -0.06 14.83; C77 5.55 0.87 14.87; H78 7.65 0.77 16.50; H79 8.72 -0.05 15.34; H80 8.08 1.53 14.93; H81 4.58 0.39 14.88; H82 5.80 2.12 14.19; H83 5.63 1.52 15.75; C84 6.81 -3.12 18.00; N85 6.56 -1.98 17.13; C86 6.04 -0.89 17.93; H87 7.10 -4.00 17.43; H88 5.91 -3.39 18.58; H89 7.61 -2.92 18.73; H90 5.77 -0.04 17.30; H91 5.14 -1.19 18.48; H92 6.77 -0.54 18.68; C93 9.75 -2.63 15.48; N94 8.55 -3.31 14.97; C95 8.63 -4.69 15.46; H96 9.84 -1.61 15.09; H97 9.72 -2.61 16.58; H98 10.66 -3.16 15.16; H99 7.73 -5.25 15.22; H100 9.47 -5.21 14.96; H101 8.81 -4.70 16.54", "the settled product": "Ir49 5.35 -3.17 12.76; Ir53 8.20 -3.17 12.78; Ir54 6.81 -0.71 12.72; Ir55 5.40 1.54 12.68; Ir60 6.78 3.92 12.65; Hf65 6.71 -2.16 15.07; C66 3.83 -2.59 15.45; N67 4.97 -3.35 14.92; C68 4.89 -4.70 15.47; H69 2.88 -2.98 15.05; H70 3.82 -2.68 16.55; H71 3.88 -1.54 15.17; H72 4.90 -4.65 16.57; H73 5.71 -5.33 15.12; H74 3.95 -5.19 15.15; C75 7.82 0.59 15.39; N76 6.63 -0.03 14.79; C77 5.55 0.96 14.69; H78 7.59 0.85 16.44; H79 8.68 -0.07 15.36; H80 8.10 1.52 14.86; H81 4.60 0.53 15.01; H82 6.78 3.93 14.24; H83 5.79 1.84 15.30; C84 6.80 -2.98 18.04; N85 6.53 -1.89 17.12; C86 5.95 -0.78 17.84; H87 7.15 -3.87 17.52; H88 5.89 -3.27 18.60; H89 7.56 -2.71 18.79; H90 5.66 0.03 17.17; H91 5.04 -1.09 18.39; H92 6.64 -0.37 18.60; C93 9.76 -2.62 15.47; N94 8.55 -3.28 14.97; C95 8.59 -4.66 15.47; H96 9.86 -1.61 15.08; H97 9.74 -2.59 16.57; H98 10.66 -3.17 15.15; H99 7.68 -5.21 15.23; H100 9.43 -5.20 14.99; H101 8.77 -4.66 16.55"}, "notes_on_the_results": {"doubts": ["In the saddle the molecule comes within 2.8 Å of its periodic image, so the values are those of a crowded layer."]}}, {"sort": "scission of its Hf–NMe₂ bond", "equation": "Hf(NMe₂)₄ → Hf(NMe₂)₃* + NMe₂*", "reacting_bonds": {"where_the_path's_search_began": "with the molecule's Hf brought to an Ir atom bonded to nine Ir, and its N to an Ir atom bonded to nine Ir", "bonds_to_break": ["Hf65–N67"], "pairs_that_the_search_drew_together": ["Hf65–Ir52", "N67–Ir51"]}, "outcome": "One saddle was found on the path.", "doubts": ["Some of these results are doubtful; see the notes after them."], "values": [{"quantity": "barrier, from the bound molecule to the highest saddle", "eV": {"r²SCAN+rVV10": 0.81, "optB88-vdW": 0.79, "rev-vdW-DF2": 0.76, "RPBE": 0.7}, "agreement": "The slab's 3 methods with dispersion span 0.05 eV, or 6% of r²SCAN+rVV10's value."}, {"quantity": "energy of the highest saddle, from the reactants apart", "eV": {"r²SCAN+rVV10": -3.3, "optB88-vdW": -2.72, "rev-vdW-DF2": -2.62, "RPBE": 0.63}, "agreement": "The slab's 3 methods with dispersion agree on the sign, and span 0.68 eV, or 21% of r²SCAN+rVV10's value. RPBE, without dispersion, has the opposite sign to r²SCAN+rVV10."}, {"quantity": "reaction energy with all the products on the surface, from the reactants apart", "eV": {"r²SCAN+rVV10": -3.84, "optB88-vdW": -3.16, "rev-vdW-DF2": -3.09, "RPBE": 0.19}, "agreement": "The slab's 3 methods with dispersion agree on the sign, and span 0.75 eV, or 20% of r²SCAN+rVV10's value. RPBE, without dispersion, has the opposite sign to r²SCAN+rVV10."}], "states": [{"state": "the saddle", "is": "a saddle", "energy_eV": -3.3, "lengths_Å": {"Hf65–N67": 3.55, "Hf65–Ir52": 2.89, "N67–Ir51": 1.99}, "imaginary_wavenumber_per_cm": 215, "bonded_neighbours_Å": {"Ir51": "N67 1.99, 9 Ir at 2.70 to 2.86", "Ir52": "9 Ir at 2.68 to 2.78, Hf65 2.89", "Hf65": "N76 2.04, N94 2.06, N85 2.16, Ir56 2.75, Ir52 2.89, Ir53 2.96", "N67": "C68 1.45, C66 1.45, Ir51 1.99"}, "bader_charges_e": {"Ir51": 0.2, "Ir52": -0.3, "Hf65": 2.28, "N67": -1.02, "sum over the atoms from the gas": 0.5}, "work_function_eV": 3.75, "dipole_e_Å": 1.06, "other_bonds_since_the_reactants": "Ir53–Hf65, Ir53–N85 and Ir56–Hf65 formed"}, {"state": "the path's end", "is": "a minimum", "energy_eV": -3.84, "lengths_Å": {"Hf65–N67": 4.08, "Hf65–Ir52": 2.91, "N67–Ir51": 2.14}, "bonded_neighbours_Å": {"Ir51": "N67 2.14, 9 Ir at 2.65 to 2.83", "Ir52": "9 Ir at 2.67 to 2.77, Hf65 2.91", "Hf65": "N76 2.04, N94 2.06, N85 2.16, Ir56 2.71, Ir52 2.91, Ir53 2.99", "N67": "C66 1.47, C68 1.47, Ir50 2.12, Ir51 2.14"}, "bader_charges_e": {"Ir51": 0.09, "Ir52": -0.29, "Hf65": 2.27, "N67": -0.98, "sum over the atoms from the gas": 0.46}, "work_function_eV": 3.69, "dipole_e_Å": 1.1, "other_bonds_since_the_reactants": "Ir50–N67, Ir53–Hf65, Ir53–N85 and Ir56–Hf65 formed"}], "notes_on_the_results": {"doubts": ["In the saddle the molecule comes within 2.7 Å of its periodic image, so the values are those of a crowded layer.", "At the saddle none of the step's own bonds is clearly forming or breaking: each is either well beyond a bond's length or little changed by the unstable mode, in which N67 moves most. So it's either a very loose saddle or that of another motion on the way, such as a group's turning. Values that rest on it are this path's, and a better path may lie lower."]}}], "rates": {"about": "Rates are by transition-state theory, from each named method's energies on r²SCAN+rVV10's structures, with a value for each temperature. The spread is the range of the methods' logarithms. rev-vdW-DF2 and optB88-vdW are close kin, so their agreement shows little. Gases are ideal, with their translation, rigid rotation, symmetry number and spin. Calculated vibrations are r²SCAN+rVV10's harmonic ones, of the whole molecule and of the surface's light atoms that it engages. A small imaginary one counts as real, and any under 50 cm⁻¹ is raised to that. Estimated vibrations come from a rule of ours, which turns a gas's rigid motions into soft vibrations and is fitted to calculated ones, so their prefactors are only typical ones. On 919 calculated states, most of them outside that fit, it misses the free energy's thermal part by 12% on average (about 13-fold in a rate at 280 °C), and by far more with bulky ligands, so it's shifted to match a like calculated state where there is one. Every site is taken to cover 0.2 nm², to match the calculated one, to ignore its neighbours and to trap each molecule that strikes it while it's empty. Desorption follows from that by detailed balance. “At once” marks a constant over kT/h, about 10¹³ s⁻¹, where this theory fails and no spread is given. A reaction's rate is how fast an unreacted site is converted for good, if that were its only reaction. A product can fall back until its by-product leaves, or until a further step uses it up, which is assumed to take a second. Only the time that a site spends unreacted is counted, so a rate can exceed that step's. An H atom that splits off an arriving molecule on a metal is assumed not to return. The rate includes the wait for a molecule, so it can't exceed the collisions, and methods that all reach that limit may still differ on the barrier. Tunnelling, other conformers and a weakly bound molecule's free gliding are left out, so the spread isn't the whole error. These are single steps on an ideal face, and not rates of growth.", "celsius": [150, 250, 350, 450], "gas_pressure_Pa": 10, "log10_collisions_with_a_site_per_second": [4.1, 4.1, 4.0, 4.0], "the_whole_molecule": {"vibrations": "calculated", "entropy_of_adsorption_J_per_mol_K_at_250_C_and_1_bar": -310, "desorption": {"log10_prefactor_per_second_at_250_C": 24.0, "arrhenius_activation_energy_eV_at_250_C": {"r²SCAN+rVV10": 4.03, "rev-vdW-DF2": 3.29, "optB88-vdW": 3.43}, "log10_rate_constant_per_second": {"r²SCAN+rVV10": [-23.9, -14.7, -8.5, -4.1], "rev-vdW-DF2": [-15.2, -7.7, -2.6, 1.0], "optB88-vdW": [-16.8, -9.0, -3.7, 0.1], "spread": [8.7, 7.0, 5.9, 5.1]}}, "log10_share_of_sites_taken_if_it_did_not_react": {"r²SCAN+rVV10": [0.0, 0.0, 0.0, 0.0], "rev-vdW-DF2": [0.0, 0.0, 0.0, 0.0], "optB88-vdW": [0.0, 0.0, 0.0, 0.0], "spread": [0.0, 0.0, 0.0, 0.0]}}, "reactions": [{"equation": "Hf(NMe₂)₄ → C₈H₂₃HfN₄* + H*, by C–H scission", "note": "By r²SCAN+rVV10 at 350 °C its H could return within a second, so its rate holds only if that H is carried off.", "vibrations": "calculated", "over_its_transition_state_from_the_bound_molecule": {"log10_prefactor_per_second_at_250_C": 12.6, "arrhenius_activation_energy_eV_at_250_C": {"r²SCAN+rVV10": 0.52, "rev-vdW-DF2": 0.69, "optB88-vdW": 0.91}, "log10_rate_constant_per_second": {"r²SCAN+rVV10": [6.4, 7.6, 8.4, 9.0], "rev-vdW-DF2": [4.4, 6.0, 7.0, 7.8], "optB88-vdW": [1.8, 3.9, 5.3, 6.3], "spread": [4.6, 3.7, 3.1, 2.7]}}, "log10_reverse_rate_constant_per_second": {"r²SCAN+rVV10": [0.9, 3.2, 4.8, 6.0], "rev-vdW-DF2": [1.3, 3.6, 5.1, 6.2], "optB88-vdW": [0.7, 3.1, 4.7, 5.9], "spread": [0.6, 0.5, 0.4, 0.3]}, "log10_chance_that_a_colliding_molecule_reacts_before_it_leaves": {"r²SCAN+rVV10": [0.0, 0.0, 0.0, 0.0], "rev-vdW-DF2": [0.0, 0.0, 0.0, 0.0], "optB88-vdW": [0.0, 0.0, 0.0, 0.0], "spread": [0.0, 0.0, 0.0, 0.0]}, "log10_rate_per_site_per_second_if_it_were_the_only_reaction": {"r²SCAN+rVV10": [4.1, 4.1, 4.0, 4.0], "rev-vdW-DF2": [3.9, 4.1, 4.0, 4.0], "optB88-vdW": [1.8, 3.7, 4.0, 4.0], "spread": [2.3, 0.4, 0.0, 0.0]}}, {"equation": "Hf(NMe₂)₄ → Hf(NMe₂)₃* + NMe₂*", "note": "By r²SCAN+rVV10 at 150 °C its product mostly falls back, so its rate rests on the assumed further step, and would be higher if that is quicker, as when its parts move apart on the metal or one of them desorbs.", "vibrations": "calculated and estimated", "over_its_transition_state_from_the_bound_molecule": {"log10_prefactor_per_second_at_250_C": 13.8, "log10_rate_constant_per_second": {"r²SCAN+rVV10": [4.5, 6.3, 7.5, 8.3], "rev-vdW-DF2": [5.1, 6.7, 7.8, 8.7], "optB88-vdW": [4.7, 6.4, 7.6, 8.5], "spread": [0.6, 0.4, 0.3, 0.4]}}, "log10_rate_per_site_per_second_if_it_were_the_only_reaction": {"r²SCAN+rVV10": [-3.0, -2.6, -2.2, -2.0], "rev-vdW-DF2": [-3.3, -2.8, -2.4, -2.2], "optB88-vdW": [-4.0, -3.4, -2.9, -2.6], "spread": [1.0, 0.8, 0.7, 0.6]}}]}, "run_times": ["placing of the adsorbate's starts, by geometry alone: 7 s on 4 vCPUs (Intel Xeon).", "relaxations with a learned potential, and not DFT, 2 runs (101 atoms): 1 to 52 s each on one shared H100.", "anneals by molecular dynamics, and relaxations with a learned potential, and not DFT, 3 runs (101 atoms): 27 to 66 s each on one shared H100.", "search for poses with the learned potential PET-MAD-S 1.6.0 and D3 (101 atoms): 1,101 s on 16 vCPUs (Intel Xeon).", "r²SCAN+rVV10 relaxation, with the learned potential PET-MAD choosing the steps, 8 runs (64 to 101 atoms): 131 to 806 s each on 16 vCPUs (AMD EPYC, Intel Xeon).", "r²SCAN+rVV10 single point, with a search for lower electronic states, 10 runs (64 to 101 atoms): 847 to 3,802 s each on 16 vCPUs (AMD EPYC, Intel Xeon).", "r²SCAN+rVV10 relaxation of a molecule in the DFT code, with the learned potential PET-MAD choosing the steps (37 atoms): 141 s on 16 vCPUs (AMD EPYC).", "r²SCAN+rVV10 single point of a molecule in the DFT code, with a search for lower electronic states (37 atoms): 52 s on 16 vCPUs (AMD EPYC).", "search for the step's paths with the learned potential PET-MAD and D3(BJ), 2 runs (101 atoms): 2,600 to 4,321 s each on 16 vCPUs (AMD EPYC, Intel Xeon).", "r²SCAN+rVV10 search for saddles and their ends in the DFT code, with the learned potential PET-MAD choosing the steps, 2 runs (101 atoms): 1,787 to 6,650 s each on 32 vCPUs (AMD EPYC).", "rev-vdW-DF2 single point, with a search for lower electronic states, 3 runs (64 to 101 atoms): 625 to 1,724 s each on 16 vCPUs (Intel Xeon).", "optB88-vdW single point, with a search for lower electronic states, 3 runs (64 to 101 atoms): 818 to 1,624 s each on 16 vCPUs (Intel Xeon).", "RPBE single point, with a search for lower electronic states, 3 runs (64 to 101 atoms): 450 to 1,670 s each on 16 vCPUs (AMD EPYC, Intel Xeon).", "rev-vdW-DF2 single point of a molecule in the DFT code, with a search for lower electronic states (37 atoms): 38 s on 16 vCPUs (AMD EPYC).", "optB88-vdW single point of a molecule in the DFT code, with a search for lower electronic states (37 atoms): 36 s on 16 vCPUs (AMD EPYC).", "RPBE single point of a molecule in the DFT code, with a search for lower electronic states (37 atoms): 26 s on 16 vCPUs (AMD EPYC).", "rev-vdW-DF2 single points on 3 structures in the DFT code, with a search for lower electronic states, 2 runs (101 atoms): 4,489 to 5,343 s each on 16 vCPUs (Intel Xeon).", "optB88-vdW single points on 3 structures in the DFT code, with a search for lower electronic states, 2 runs (101 atoms): 1,945 to 4,325 s each on 16 vCPUs (AMD EPYC, Intel Xeon).", "RPBE single points on 3 structures in the DFT code, with a search for lower electronic states, 2 runs (101 atoms): 1,390 to 4,200 s each on 16 vCPUs (AMD EPYC, Intel Xeon).", "r²SCAN+rVV10 force constants by finite differences in the DFT code, 15 runs (37 to 101 atoms): 773 to 18,171 s each on 16 vCPUs (AMD EPYC, Intel Xeon)."]}